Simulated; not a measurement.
{"formula": "Ba4SbP", "space_group": "C2/c", "property": "relaxed structure and formation energy", "method": {"name": "r²SCAN+rVV10", "program": "dft"}, "notes": ["A learned potential took the relaxation's first steps, and DFT finished it. No distortion of lower symmetry was looked for, except any that an order of spins or orbitals brings, so the crystal may be unstable against one.", "The values with spin–orbit coupling rest on a further run, with no atom moved and the spins started along c. All the others leave it out.", "A label such as Ba1 counts that element's sites, in the structure's order.", "The formation energy is relative to bcc Ba, rhombohedral Sb and black P (measured enthalpies usually start from red P or else from white P, which lies higher).", "r²SCAN+rVV10 can choose the wrong magnetic order, or give one to a crystal that really has none."], "values": {"formation_energy_eV_per_atom": -1.05, "cohesive_energy_eV_per_atom": 3.59, "band_gap_eV": 0.19, "gap_is_direct": false, "least_direct_gap_eV": 0.33, "density_g_per_cm3": 4.69, "volume_Å3_per_atom": 41.43, "magnetic_order": "antiferromagnetic", "kind_of_order_is_decided_in_this_method": true, "net_moment_μB_per_formula_unit": 0.0, "formation_energy_with_spin_orbit_eV_per_atom": -1.052, "band_gap_with_spin_orbit_eV": 0.19, "dimensions_of_bonding": 3, "is_polar": false, "nearest_neighbours_Å": {"Ba–P": 3.27, "Ba–Sb": 3.56}, "neighbours": {"Ba1": "2 P at 3.27 and 3.35 Å and 2 Sb at 3.57 and 3.58 Å", "Ba2": "2 P at 3.30 Å and 2 Sb at 3.56 and 3.61 Å", "Sb": "8 Ba at 3.56 to 3.61 Å", "P": "8 Ba (2 at 3.27, 4 at 3.30 and 2 at 3.35 Å) [PBa₈ square antiprism]"}, "shortest_distances_of_other_pairs_Å": {"Ba–Ba": 3.67}, "energy_above_hull_meV_per_atom": null}, "structure": {"cell": {"a": 10.633, "b": 14.402, "c": 8.04, "beta": 126.14}, "sites": [["Ba", "8f", 0.111, 0.1702, 0.0886], ["Ba", "8f", 0.2138, 0.4381, 0.2806], ["Sb", "4e", 0, 0.6358, 0.25], ["P", "4e", 0, 0.9954, 0.25]], "relaxed_in": "r²SCAN+rVV10", "before_relaxation": {"source": "a calculated one from the Alexandria database", "space_group": "C2/c", "cell": {"a": 10.686, "b": 14.76, "c": 8.064, "beta": 125.6}, "sites": [["Ba", "8f", 0.1098, 0.1701, 0.0841], ["Ba", "8f", 0.2149, 0.441, 0.2808], ["Sb", "4e", 0, 0.637, 0.25], ["P", "4e", 0, 0.9958, 0.25]]}}, "notes_on_the_results": {"notes": ["The energy above the hull has no value, since the competing phases weren't searched for spins that no one atom holds, which could lower them too. Nor were the elements, so the formation energy may be too low. The crystal's state without spin lies at least 61 meV per atom above the hull, by our list of measured and predicted phases in the same method, and perhaps much more.", "The spin density's absolute value adds up to 0.76 μB per formula unit, and the moments within atomic spheres, without their signs, to 0.05. Before it's relaxed, this state lies 4.0 meV per atom below the one without spin, and 4.0 on a finer k-mesh. DFT often gives a crystal a spread spin that the real one lacks, so that spin, and any gap that it opens, may not be real.", "The band gap is indirect, from the zone-boundary point k = (0.5, 0.5, −0.5) to the zone-boundary point k = (0.5, 0.5, 0). The least direct gap lies at a point near k = (0.68, 0.41, −0.46). Here k is in the reciprocal axes of the conventional cell.", "Spin–orbit coupling changes the gap by at most a third, and on average narrows the direct gaps by under a third of the least one, so the bands are taken not to be inverted by it."], "on_the_method": {"known_error": "On compounds with a large volume per atom in our tests, it missed measured formation enthalpies by 0.06 eV per atom and volumes by 1.7% on average. Its competing phases and elements may have used any of our builds. Put on one zero, their energies agreed within 0.13 meV per atom in nine of ten, but about one magnetic run in fifty ended in another state."}}, "run_times": {"relaxation_and_ground_state": ["The learned potential PET-MAD, first guess at the structure, which DFT may not use (12 atoms): 10 s on 4 vCPUs (AMD EPYC).", "r²SCAN+rVV10 single point, 2 runs (12 atoms): 13 s (60 k-points, light settings) and 45 s (3×3×3 k-mesh, spin-polarised) on 4 vCPUs (AMD EPYC).", "r²SCAN+rVV10 single point, 7 runs (12 atoms, 60 k-points, spin-polarised, light settings): 12 to 38 s each on 16 vCPUs (AMD EPYC), summing to 2.5 min.", "r²SCAN+rVV10 relaxation, 2 runs (12 atoms): 17 s (192 k-points, 2 steps) and 19 s (90 k-points, 6 steps) on 16 vCPUs.", "r²SCAN+rVV10 single point, 19 runs: from 20 s (12 atoms, 32 k-points, light settings) to 7.7 min (12 atoms, 192 k-points, spin-polarised) on 4 vCPUs (Intel Xeon), summing to 56 min.", "r²SCAN+rVV10 single point (12 atoms, 480 k-points, spin-polarised): 5.7 min on 16 vCPUs (Intel Xeon).", "r²SCAN+rVV10 relaxation, 2 runs (12 atoms, spin-polarised): 79 s (192 k-points, 2 steps) and 94 s (90 k-points, 5 steps) on 16 vCPUs (Intel Xeon).", "r²SCAN+rVV10 single point with band energies, 2 runs (12 atoms, 192 k-points, spin-polarised): 4.7 min (bands at 66 k-points) and 27 min (bands at 98 k-points) on 16 vCPUs (Intel Xeon).", "r²SCAN+rVV10 single point with band energies, 2 runs (12 atoms, spin-polarised): 3.0 min (3×3×3 k-mesh, bands at 12 k-points) and 5.8 min (192 k-points, bands at 15 k-points) on 4 vCPUs (Intel Xeon).", "r²SCAN+rVV10+SOC single point with band energies (12 atoms, 3×3×3 k-mesh, bands at 12 k-points): 32 min on 4 vCPUs (Intel Xeon).", "r²SCAN+rVV10+SOC single point with band energies (12 atoms, 3×3×3 k-mesh, with a search for the band edges over many further k-points): 47 min on 16 vCPUs (Intel Xeon).", "Together these used 30 vCPU-hours."]}}